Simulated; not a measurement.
{"formula": "CaCo(SO4)2", "space_group": "C2/m", "property": "band gap", "method": {"name": "HSE06, without phonons or spin–orbit coupling", "program": "dft", "known_error": "In our tests on 44 magnetic insulators of 3d metals, HSE06 missed the measured gap, mostly an edge of absorption, by 0.7 eV on average, and was usually too wide."}, "notes": ["Whether the gap is direct is judged in the zone of the magnetic cell, which is twice as large as the crystal's primitive cell and folds its bands.", "Excitations within a partly filled d shell can absorb light far below this gap.", "The remaining notes are on the crystal's structure and ground state.", "r²SCAN+U can choose the wrong magnetic order, or give one to a crystal that really has none."], "structure": {"cell": {"a": 8.007, "b": 5.241, "c": 7.084, "beta": 92.75}, "sites": [["Ca", "2a", 0, 0, 0], ["Co", "2c", 0, 0, 0.5], ["S", "4i", 0.3626, 0, 0.7297], ["O", "4i", 0.248, 0, 0.5631], ["O", "4i", 0.2797, 0, 0.9103], ["O", "8j", 0.0294, 0.2675, 0.2745]], "relaxed_in": "r²SCAN+U (U = 2.3 eV on Co)", "starting_structure": "a calculated one from the Alexandria database"}, "values": {"band_gap_eV": 5.03, "gap_type": "direct", "least_direct_gap_eV": 5.03, "sizes_of_the_largest_moments_within_atomic_spheres_μB": {"Co": 2.63}}, "ground_state": {"method": "r²SCAN+U", "program": "dft", "energy_above_hull_meV_per_atom": 17, "band_gap_eV": 3.83, "magnetic_order": "antiferromagnetic"}, "run_times": {"this_property": ["HSE06 single point with band energies (24 atoms, 24 k-points, bands at 6 k-points, spin-polarised): 41 s on 16 vCPUs (AMD EPYC)."]}}